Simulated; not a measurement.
{"formula": "HgCdTe2", "space_group": "P-4m2", "property": "barrier to an ion's migration", "of": {"ion": "Cd", "charge": 2, "mechanism": "interstitial", "path": "the easiest"}, "method": {"name": "r²SCAN+rVV10 in a supercell, on paths from nudged elastic bands in the learned potential PET-MAD", "program": "The DFT code, with UPET 0.3.1 and ASE 3.30 for the paths", "known_error": "For insulators' own interstitials we have compared only four barriers with measurements, and plain r²SCAN was 0.2 to 0.4 eV too low for F in three fluorites, and 0.06 for Ag in AgBr."}, "notes": ["The barrier is the least energy, above the lowest form of one isolated interstitial, at which the hops that were found join into an endless path. The energy to make the interstitial, its binding to other defects, and zero-point motion are left out.", "The supercell has 64 atoms and repeats every 13.1 Å, with the crystal's lattice held. The interstitial is made by adding Cd²⁺, against a uniform background charge, so no polaron goes with it.", "The potential's own values, the hops' lengths, the neighbours at the saddle and the size corrections come from structures that the learned potential PET-MAD relaxed and DFT didn't. The potential was trained on r²SCAN, and has no notion of charge.", "Each energy has its own size correction, for the strain between the defect and its periodic copies, which the potential finds in a cell of 320 atoms.", "Fixed settings of the search for hops, unless a run says otherwise: BFGS relaxes the defect's forms to 0.015 eV/Å or for 150 steps, whichever comes first. A band starts with 5 to 9 images between its ends, and has springs of 1 eV/Å² and the improved tangent. FIRE moves it to 0.3 eV/Å or for 25 steps, and then, with its top image climbing and looser limits for the others, to 0.04 eV/Å or for 80 steps. A band that passes a resting place is split there. A top image that hasn't settled is then moved on its own, by BFGS. A hop is given up if its ends relax to other places, if over 0.12 eV/Å is left on its top image, or if an atom jumps over 2.2 Å between images. In a larger cell BFGS relaxes each form and saddle to 0.01 eV/Å or for 110 steps, with a saddle kept from moving along its band. Any band still running 120 minutes into the search is stopped, and so is any relaxation at 180 minutes.", "Fixed settings of DFT's correction of a hop: it takes up to 10 quasi-Newton steps, which start from the potential's force constants and move no atom over 0.2 Å. They end once the next is predicted to change the energy by under 0.02 eV, or 0.06 after the last that is allowed, and that change is added. A saddle whose first forces reach 0.15 eV/Å (rms) is also tested by a step off it, if any step is left.", "The values leave out spin–orbit coupling.", "The remaining notes are on the crystal's structure and ground state.", "The ground state's two gaps alone don't show whether spin–orbit coupling has inverted the bands.", "With spin–orbit coupling a gap in r²SCAN+rVV10 is usually too narrow, unless the bands are inverted, so it needn't be nearer the real one than the gap without."], "caution": "Some of these results are doubtful; see the notes after them.", "structure": {"cell": {"a": 4.615, "c": 6.511}, "sites": [["Hg", "1a", 0, 0, 0], ["Cd", "1c", 0.5, 0.5, 0.5], ["Te", "2g", 0, 0.5, 0.2511]], "relaxed_in": "r²SCAN+rVV10", "starting_structure": "an ordered model of a disordered alloy, made by putting other elements into a structure from the Materials Project or the Crystallography Open Database and relaxing it with the learned potential PET-OMat"}, "values": {"barrier_eV": 0.5, "path_crosses_the_crystal": "in the ab plane", "hops_calculated_in_DFT": [{"between": "form A and form C", "length_Å": 2.49, "direction": "in the ac plane", "saddle_above_the_lowest_form_eV": 0.49}, {"between": "form C and form C", "length_Å": 0.78, "direction": "along a", "saddle_above_the_lowest_form_eV": 0.5}, {"between": "form B and form C", "length_Å": 2.86, "saddle_above_the_lowest_form_eV": 0.51}], "energy_above_the_lowest_form_eV": {"form A": 0.0, "form C": 0.49}, "neighbours_of_the_moving_ion": {"at_the_limiting_saddle": "2 Hg at 3.02 Å and 6 Te at 3.17 to 3.29 Å", "nearest_other_atom_there": "Cd at 3.13 Å", "nearest_Hg_there_had_they_not_moved": "2.75 to 2.87 Å"}, "size_correction_in_the_barrier_eV": 0.05, "by_the_learned_potential_alone": {"barrier_eV": 0.55, "energies_along_the_limiting_hop_without_size_correction_eV": [0.49, 0.49, 0.49, 0.49, 0.49, 0.49, 0.49], "limiting_hop_bows_by_Å": 0.0}}, "ground_state": {"method": "r²SCAN+rVV10", "program": "dft", "energy_above_hull_meV_per_atom": 5, "magnetic_order": "none"}, "notes_on_the_results": {"notes": ["As the potential relaxes it, without DFT, the interstitial can rest in several forms. Form A is at (0.00, 0.00, 0.50), with 4 Te at 2.88 Å and 2 Hg at 3.44 Å. Form B, which is 0.25 eV higher, is at (0.50, 0.50, 0.00), with 4 Te at 2.86 Å and 4 Hg at 3.46 Å. Form C, which is 0.55 eV higher, is at (0.42, 0.00, 0.25), with 4 Te at 2.96 to 3.33 Å and 2 Hg at 2.97 to 3.06 Å. Form D, which is 0.76 eV higher, is a pair of Cd atoms 3.00 Å apart, in place of one on a site of Cd.", "For the saddle, DFT's energy is that of a structure which the potential relaxed and DFT didn't, since DFT's forces on it were already small.", "On the potential's interstitial and saddle, r²SCAN+rVV10 found forces of 0.04 eV/Å (rms). Relaxing the interstitial in r²SCAN+rVV10 moved atoms by up to 0.10 Å. That took 1 step for the interstitial.", "Joining hops into one network in all three directions takes 0.51 eV, by a calculation that rests partly on structures which only the potential relaxed.", "To the potential this lattice is squeezed, with a mean pressure of 0.8 GPa, which can shift its own values.", "In the supercell the potential has 0.50 eV for the saddle that limits its own easiest path, and on the same structures, with no atom moved, a second potential, PET-OMat, has 0.35 eV.", "The search follows a limited number of forms and hops, and can miss a lower path. Of 13 candidate hops, 6 were followed to a saddle.", "The remaining notes are on the crystal's structure and ground state.", "In r²SCAN+rVV10, a gap as narrow as this crystal's is often half the real one, or less."]}, "run_times": {"this_property": ["The learned potential PET-MAD, relaxations and nudged elastic bands for an interstitial's hops (65 atoms, at least 6 paths, minima and saddles relaxed again with 321 atoms): 2.8 min on 16 vCPUs (AMD EPYC).", "The learned potential PET-MAD, finite-difference Hessian to precondition DFT's steps, 5 runs (65 atoms): 36 to 44 s each on 4 vCPUs (AMD EPYC), summing to 3.4 min.", "r²SCAN+rVV10 single point, 9 runs (65 atoms, 4 k-points, charged cell): 30 to 40 s each on 16 vCPUs (AMD EPYC), summing to 5.2 min.", "Together these used 2.4 vCPU-hours."]}}